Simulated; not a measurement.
{"formula": "CaCu6Ge2", "space_group": "P4/mmm", "property": "Bader charges", "method": {"name": "r²SCAN, with Bader's analysis of the density", "program": "our DFT code", "known_error": "In our tests on over 100 crystals, our DFT code's and VASP's mean charges of an element differed by 0.01 e in the median, and by about 0.3 e at most, in perchlorates, where our DFT code's match a calculation with all the electrons."}, "notes": ["Sites are numbered by element in the order of the structure's list, and are given only where an element's atoms differ by 0.05 e or more.", "A Bader charge is not an oxidation state: in a salt it's usually smaller, and in an alloy it also counts how the atoms share the space.", "Our own script averages the atoms' charges, and gives any maximum of the density on a bond between two like atoms of a non-metal or metalloid to those atoms.", "Electrons between the atoms, as in an electride, count as an atom's unless the density has a maximum there."], "values": {"mean_charges_e": {"Ca": 1.41, "Cu": -0.06, "Ge": -0.53}, "charges_of_unlike_sites_e": {"Cu1": -0.05, "Cu2": 0.01, "Cu3": -0.08}, "mean_basin_volumes_Å3": {"Ca": 13.5, "Cu": 13.0, "Ge": 20.4}}, "structure": {"cell": {"a": 4.101, "c": 7.878}, "sites": [["Ca", "1a", 0, 0, 0], ["Cu", "1b", 0, 0, 0.5], ["Cu", "1d", 0.5, 0.5, 0.5], ["Cu", "4i", 0, 0.5, 0.322], ["Ge", "2h", 0.5, 0.5, 0.1595]], "relaxed_in": "r²SCAN", "starting_structure": "a calculated one from the Alexandria database"}, "ground_state": {"method": "r²SCAN", "program": "our DFT code", "energy_above_hull_meV_per_atom": 48, "magnetic_order": "none"}, "run_times": {"this_property": ["Our DFT code, r²SCAN single point with Bader charges (9 atoms, 648 k-points): 37 s on 4 vCPUs (AMD EPYC)."]}}